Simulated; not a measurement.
{"formula": "HgAlBr4", "space_group": "P-1", "property": "relaxed structure and formation energy", "method": {"name": "r²SCAN+rVV10", "program": "dft", "known_error": "On crystals of molecules or chains in our tests, it missed measured formation enthalpies by 0.07 eV per atom and volumes by 3% on average. Its competing phases and elements may have used any of our builds. Put on one zero, their energies agreed within 0.13 meV per atom in nine of ten, but about one magnetic run in fifty ended in another state."}, "notes": ["The values with spin–orbit coupling rest on a further run, with no atom moved. All the others leave it out.", "The hull is built from a list of measured and predicted phases of these elements, in the same method. Most of those were relaxed by a learned potential and then loosely by DFT, which in a few left the potential's cell as it was.", "The cohesive energy is relative to free atoms, and not to free molecules.", "A label such as Br1 counts that element's sites, in the structure's order.", "Our list of phases has no other structure of this formula, so none was compared.", "In a crystal of molecules, the gap in r²SCAN+rVV10 was typically 35 to 45% narrower than by G₀W₀ in our tests."], "caution": "Some of these results are doubtful; see the notes after them.", "structure": {"cell": {"a": 6.634, "b": 6.785, "c": 9.673, "alpha": 77.24, "beta": 84.81, "gamma": 60.18}, "sites": [["Hg", "2i", 0.0888, 0.0416, 0.3803], ["Al", "2i", 0.3448, 0.4295, 0.2572], ["Br", "2i", 0.0212, 0.7803, 0.1773], ["Br", "2i", 0.3302, 0.1381, 0.1666], ["Br", "2i", 0.3398, 0.3283, 0.4994], ["Br", "2i", 0.3246, 0.5604, 0.8247]], "relaxed_in": "r²SCAN+rVV10", "before_relaxation": {"source": "a calculated one from the Open Quantum Materials Database", "space_group": "P-1", "cell": {"a": 6.859, "b": 6.901, "c": 10.035, "alpha": 76.49, "beta": 83.84, "gamma": 60.45}, "sites": [["Hg", "2i", 0.0133, 0.0411, 0.3643], ["Al", "2i", 0.3337, 0.4153, 0.2649], ["Br", "2i", 0.0268, 0.7708, 0.1764], ["Br", "2i", 0.3107, 0.1429, 0.1718], ["Br", "2i", 0.3327, 0.3308, 0.4981], ["Br", "2i", 0.3406, 0.5726, 0.8208]]}}, "values": {"formation_energy_eV_per_atom": -1.013, "energy_above_hull_meV_per_atom": 0, "cohesive_energy_eV_per_atom": 2.75, "band_gap_eV": 2.69, "gap_is_direct": false, "least_direct_gap_eV": 2.82, "density_g_per_cm3": 4.93, "volume_Å3_per_atom": 30.69, "magnetic_order": "none", "formation_energy_with_spin_orbit_eV_per_atom": -1.006, "band_gap_with_spin_orbit_eV": 2.66, "least_direct_gap_with_spin_orbit_eV": 2.78, "dimensions_of_bonding": 0, "is_polar": false, "nearest_neighbours_Å": {"Al–Br": 2.29, "Hg–Hg": 2.58}, "neighbours": {"Hg": "1 Hg at 2.58 Å and 3 Br (1 at 2.67, 1 at 3.11 and 1 at 3.16 Å) [HgBr₃, with angles of 76, 80 and 83°; 2 more Br at 3.47 to 3.53 Å]", "Al": "4 Br (2 at 2.29, 1 at 2.30 and 1 at 2.38 Å) [AlBr₄ tetrahedron, angles 106 to 114°]", "Br1": "1 Al at 2.30 Å and 1 Hg at 3.11 Å (Al–Br–Hg 96°)", "Br2": "1 Al at 2.38 Å and 1 Hg at 2.67 Å (Al–Br–Hg 95°)", "Br3": "1 Al at 2.29 Å", "Br4": "1 Al at 2.29 Å and 1 Hg at 3.16 Å (Al–Br–Hg 107°)"}, "shortest_distances_of_other_pairs_Å": {"Hg–Al": 3.73}, "lowest_mixture_of_other_formulas": [{"formula": "AlBr3", "space_group": "C2/m", "share_of_atoms": 0.667, "formation_energy_eV_per_atom": -1.246, "structure_is_by_analogy": true}, {"formula": "HgBr", "space_group": "I4/mmm", "share_of_atoms": 0.333, "formation_energy_eV_per_atom": -0.492, "structure_is_from": "the Materials Project"}], "energy_above_that_mixture_meV_per_atom": -19}, "notes_on_the_results": {"notes": ["DFT reaches this structure both by itself and after a learned potential has taken the relaxation's first steps. No distortion of lower symmetry was looked for, except any that an order of spins or orbitals brings, so the crystal may be unstable against one.", "The crystal's relaxation moved far from the starting structure.", "Through its 3 Br, Hg shares corners with 3 Al. Through its 4 Br, Al shares corners with 3 Hg.", "The strongest bonds, judged by their lengths, form separate Hg₂Al₂Br₈ groups, and the shortest contact between those is Hg–Br at 3.11 Å.", "The formation energy is relative to solid Hg, fcc Al and solid Br₂.", "The AlBr₃ in the mixture lies 26 meV per atom below a measured form, which is in space group P2_1/c (COD 1557154).", "No moments survive from a start with parallel spins.", "The band gap is indirect, from a point near k = (0.39, 0.18, 0.19) to the zone-boundary point k = (0, 0, 0.5). The least direct gap lies at a point near k = (0.3, 0.18, −0.34). Here k is in the reciprocal axes of the conventional cell."]}, "run_times": {"relaxation_and_ground_state": ["The learned potential PET-MAD, first guess at the structure, which DFT may not use (12 atoms): 21 s on 4 vCPUs (AMD EPYC).", "r²SCAN+rVV10 single point, 2 runs (12 atoms, 24 k-points, spin-polarised): 6 to 7 s each on 16 vCPUs (AMD EPYC).", "r²SCAN+rVV10 single point (12 atoms, 18 k-points): 15 s on 4 vCPUs (Intel Xeon).", "r²SCAN+rVV10 relaxation, 4 runs (12 atoms): from 6 s (18 k-points, 7 steps) to 15 s (24 k-points, 9 steps) on 16 vCPUs (AMD EPYC), summing to 35 s.", "r²SCAN+rVV10 single point with band energies, 3 runs (12 atoms, 32 k-points): from 7 s (bands at 52 k-points) to 8 s (bands at 15 k-points) on 16 vCPUs, summing to 23 s.", "r²SCAN+rVV10+SOC single point with band energies (12 atoms, 18 k-points, bands at 15 k-points): 8 s on 16 vCPUs (AMD EPYC).", "Together these used 23 vCPU-minutes."]}}